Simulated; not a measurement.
{"formula": "LaAg7Zn5", "space_group": "Imm2", "property": "orbital make-up of the electronic states", "method": {"name": "r²SCAN, with Löwdin's projections of the states", "program": "our DFT code", "known_error": "In our tests on 61 crystals, our DFT code and VASP agreed within 0.05 eV on a centre and 1 point on a share nine times in ten, but another choice of orbitals often changes a share by 10 to 60% of itself, and typically moves a centre by 0.1 eV, or by 0.3 for an early metal's d and 0.7 for a metal's p."}, "notes": ["Our DFT code projects the states on free atoms' orbitals, made orthogonal by Löwdin's method, and our own script averages over energy, so counts and shares are approximate.", "A shell's centre is the mean energy of the middle 80% of its filled states, over all its element's atoms, and its marks are the means around their 10% and 90% points. Its count includes its share of the bonds, so a formally empty shell has one too.", "In our tests against measurement (in arXiv:1505.05245 and arXiv:2007.11150), r²SCAN put the d states of Zn and Cd 1.6 to 3.2 eV too high.", "Energies are from the Fermi level, and states are counted down to −12 eV, or −17 for La 5d and Zn 3d. A shell may have gaps between its marks, so its centre is a mean and needn't be a level. Weight in a distant band can pull a mark far out, and the centre too.", "Densities of states are of both spins, and are converged to about 5%, except beside narrow peaks and in dips. Those at the Fermi level are averaged over about 0.1 eV, so beside a steep edge they take in its tail.", "The d shell of La is wide enough to take in part of the neighbours' states, so its weight in the filled states and at the Fermi level can be too high.", "The f shell of La is empty in the free atom, so its count is mixed in from other states, and its weight in the filled states and at the Fermi level depends much on the projection."], "caution": "Some of these results are doubtful; see the notes after them.", "structure": {"cell": {"a": 5.162, "b": 9.366, "c": 9.387}, "sites": [["La", "2a", 0, 0, 0], ["Ag", "2a", 0, 0, 0.3473], ["Ag", "2a", 0, 0, 0.6474], ["Ag", "2b", 0, 0.5, 0.28], ["Ag", "4d", 0, 0.2854, 0.5058], ["Ag", "4d", 0, 0.3514, 0.0015], ["Zn", "2b", 0, 0.5, 0.7295], ["Zn", "8e", 0.2502, 0.2527, 0.7539]], "relaxed_in": "r²SCAN", "starting_structure": "a calculated one from the Alexandria database"}, "values": {"filled_shells": {"La 5d": {"electrons_per_atom": 2.7, "centre_eV": -2.26, "lower_mark_eV": -6.4, "upper_mark_eV": -0.2}, "La 4f": {"electrons_per_atom": 0.2, "centre_eV": -2.23, "lower_mark_eV": -6.0, "upper_mark_eV": -0.2}, "Ag 4d": {"electrons_per_atom": 9.8, "centre_eV": -5.09, "lower_mark_eV": -6.3, "upper_mark_eV": -4.0}, "Zn 3d": {"electrons_per_atom": 10.0, "centre_eV": -7.64, "lower_mark_eV": -8.1, "upper_mark_eV": -7.0}}, "states_at_the_fermi_level_per_eV_per_atom": 0.38, "mean_states_per_eV_per_atom_in_ranges_from_the_fermi_level": {"−1.5 to 0 eV": 0.32, "−0.3 to 0 eV": 0.35, "0 to 0.3 eV": 0.4, "0 to 1.5 eV": 0.33}, "shares_at_the_fermi_level_percent": {"La 5d": 26, "Ag 4d": 7, "La 4f": 2, "Zn 3d": 1, "the rest": 64}, "states_at_the_fermi_level_per_eV_per_atom_of_its_element": {"La 5d": 1.29, "La 4f": 0.099, "Ag 4d": 0.047, "Zn 3d": 0.008}}, "ground_state": {"method": "r²SCAN", "program": "our DFT code", "energy_above_hull_meV_per_atom": 5, "magnetic_order": "none"}, "notes_on_the_results": {"notes": ["Within 1.5 eV of the Fermi level the density of states, per eV and atom and averaged over about 0.1 eV, is highest (0.43) at +0.10 eV. Within 1.5 eV of the Fermi level it is lowest (0.18) at +1.30 eV.", "The rest of the states lies in shells that aren't named, such as most elements' outer s, or in no orbital, as between the atoms. At the Fermi level it is so large that the named shells are a poor description. Most metals' empty p shells aren't projected on, so their neighbours' counts and shares take in part of that weight."]}, "run_times": {"this_property": ["Our DFT code, r²SCAN single point with density of states (13 atoms, 8×8×8 k-mesh, 15×15×15 k-mesh for the density of states): 2.9 min on 16 vCPUs (AMD EPYC)."]}}